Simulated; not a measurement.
{"formula": "Tm2AlSi2", "space_group": "Immm", "property": "orbital make-up of the electronic states", "method": {"name": "r²SCAN, with Löwdin's projections of the states", "program": "our DFT code", "known_error": "In our tests on 61 crystals, our DFT code and VASP agreed within 0.05 eV on a centre and 1 point on a share nine times in ten, but another choice of orbitals often changes a share by 10 to 60% of itself, and typically moves a centre by 0.1 eV, or by 0.3 for an early metal's d and 0.7 for a metal's p."}, "notes": ["Our DFT code projects the states on free atoms' orbitals, made orthogonal by Löwdin's method, and our own script averages over energy, so counts and shares are approximate.", "A shell's centre is the mean energy of the middle 80% of its filled states, over all its element's atoms, and its marks are the means around their 10% and 90% points. Its count includes its share of the bonds, so a formally empty shell has one too.", "Energies are from the Fermi level, and states are counted down to −17 eV. A shell may have gaps between its marks, so its centre is a mean and needn't be a level. Weight in a distant band can pull a mark far out, and the centre too.", "Densities of states are of both spins, and are converged to about 5%, except beside narrow peaks and in dips. Those at the Fermi level are averaged over about 0.1 eV, so beside a steep edge they take in its tail.", "The rest of the states lies in shells that aren't named, such as most elements' outer s, or in no orbital, as between the atoms. Most metals' empty p shells aren't projected on, so their neighbours' counts and shares take in part of that weight.", "The d shell of Tm is wide enough to take in part of the neighbours' states, so its weight in the filled states and at the Fermi level can be too high.", "The remaining notes are on the crystal's structure and ground state.", "Tm is calculated as trivalent, with its 4f electrons held in the core, so their moment and levels are left out. Its PAW file is pslibrary's, regenerated with an added f projector that was set by agreement with VASP."], "structure": {"cell": {"a": 4.026, "b": 5.65, "c": 8.534}, "sites": [["Tm", "4i", 0, 0, 0.2893], ["Al", "2b", 0, 0.5, 0.5], ["Si", "4g", 0, 0.2893, 0]], "relaxed_in": "r²SCAN", "starting_structure": "a measured one from the Crystallography Open Database"}, "values": {"filled_shells": {"Tm 5d": {"electrons_per_atom": 2.3, "centre_eV": -2.2, "lower_mark_eV": -7.2, "upper_mark_eV": -0.3}, "Al 3p": {"electrons_per_atom": 2.2, "centre_eV": -3.55, "lower_mark_eV": -8.9, "upper_mark_eV": -0.9}, "Si 3p": {"electrons_per_atom": 3.0, "centre_eV": -3.13, "lower_mark_eV": -6.9, "upper_mark_eV": -1.0}}, "states_at_the_fermi_level_per_eV_per_atom": 0.46, "mean_states_per_eV_per_atom_in_ranges_from_the_fermi_level": {"−1.5 to 0 eV": 0.55, "−0.3 to 0 eV": 0.53, "0 to 0.3 eV": 0.31, "0 to 1.5 eV": 0.27}, "shares_at_the_fermi_level_percent": {"Tm 5d": 61, "Si 3p": 18, "Al 3p": 7, "the rest": 14}, "states_at_the_fermi_level_per_eV_per_atom_of_its_element": {"Tm 5d": 0.71, "Al 3p": 0.15, "Si 3p": 0.2}}, "ground_state": {"method": "r²SCAN", "program": "our DFT code", "energy_above_hull_meV_per_atom": 0, "magnetic_order_without_4f_moments": "none"}, "notes_on_the_results": {"notes": ["Within 1.5 eV of the Fermi level the density of states, per eV and atom and averaged over about 0.1 eV, is highest (0.74) at the lower end of that range. Within 1.5 eV of the Fermi level it is lowest (0.19) at +0.65 eV."]}, "run_times": {"this_property": ["Our DFT code, r²SCAN single point with density of states (5 atoms, 11×11×11 k-mesh, 20×20×20 k-mesh for the density of states): 16 s on 16 vCPUs (AMD EPYC)."]}}